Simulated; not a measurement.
{"property": "migration barrier of a dopant or an impurity", "host": "CaF2", "host_structure": "fluorite-type", "guest": "Au", "defect": "interstitial Au", "charge": 1, "unpaired_electrons": 0, "choice_of_charge": "A rough first look in r²SCAN tried the charges +3, +1 and −1. This one was taken as the lowest of those over part of the gap. It needn't be the stable one at a given Fermi level.", "definition": "The highest point of the lowest path that was found on which the guest can travel without end in at least one direction, counted from the defect's lowest form (a form is a relaxed local minimum), at a fixed charge and spin. As for diffusion in equilibrium, the path needn't pass through that form, though a guest that starts there has to get out of it first. The guest may take a host atom's site while that atom stays beside it (within 3.3 Å for the lowest form, unless the path has a lower one, and about 4.7 Å on the way, or 0.3 Å more in the larger cell). It leaves out the energy to form the defect, and any trapping at others.", "method": "Plane-wave PAW DFT in our DFT code, on the host's r²SCAN lattice, with the supercell fixed and all atoms free. Forms were relaxed from many starts and joined by climbing-image elastic bands, in r²SCAN at 420 eV, in 81 sites with one mean-value k-point. The search then went on from its low forms and hops in 324 sites with the Γ point. In all it took 41 relaxations and 18 bands in r²SCAN. r²SCAN's barrier is from single points on the deciding structures, at 520 eV with one mean-value k-point. HSE06's adds to each of those the change from r²SCAN to HSE06 in the 81-site cell, where both relaxed the forms and the bands. HSE06 had no search of its own. The barrier has no spin polarisation. Single points at 420 eV, with the searches' k-points, then tested the lowest form and the highest saddle against r²SCAN's triplet and, if that lay under 2.5 eV above, against a start with opposite spins. Warnings about magnetism can come from those. A charged cell has a uniform background, and no correction, which would nearly cancel in a barrier. There is no zero-point, thermal, spin–orbit or added dispersion term.", "known_errors": "Against measured barriers of interstitials, r²SCAN missed 13 in covalent semiconductors, mostly silicon, by 0.11 eV on average (at worst 0.75 too low); 5 of H, Li and He in TiO₂, SnO₂ and In₂O₃ by 0.42 eV on average (at worst 1.15 too low); and 10 loosely measured ones, most in nitrides, by 0.43 eV on average (at worst 1.15 too low). HSE06 did about as well. None was of a halogen or in HfO₂, ZrO₂ or Al₂O₃, and a measured barrier can include trapping or be along a harder direction. The search can miss a lower form or path. A second one, with other random starts and twice the effort, moved 3 of 97 barriers by over 0.1 eV. VASP, on the same structures, came within 0.02 eV of 18 r²SCAN barriers of closed-shell defects in hosts with a gap, on average, and 0.11 at worst.", "migration_barrier_eV": {"r2SCAN": 0.91, "HSE06": 0.9}, "r2SCAN_barrier_is_for_travel": "in all three dimensions", "directions": {"about": "These are r²SCAN's as relaxed, and those by extent count from form A. Directions and planes are in the conventional cell, and stand for their equivalents, which together may span more dimensions than one path does. All but the lowest had a lighter search, and so are upper bounds.", "r2SCAN_barriers_by_extent_of_travel_eV": {"in all three dimensions": 0.91}}, "path": {"about": "Structures and energies here are r²SCAN's as relaxed, before the final single points, and energies count from form A. A letter stands for all of a form's copies by symmetry, and a hop may be taken either way. Up to five of the lowest forms are listed, with those on the path. Other atoms than those named may lie well off their sites.", "forms": {"A": {"r2SCAN_energy_eV": 0.0, "is": "Au between the sites. Nearest to the guest are 8 F at 2.42 Å and 6 Ca at 2.91 to 2.92 Å."}, "B": {"r2SCAN_energy_eV": 0.78, "is": "Au between the sites. Nearest to the guest are 2 F at 1.95 Å."}, "C": {"r2SCAN_energy_eV": 1.17, "is": "Au 0.5 Å from a site of Ca, with a displaced Ca atom 2.9 Å from it. Nearest to the guest are 4 F at 2.36 Å, 4 F at 2.77 to 2.80 Å and 1 Ca at 2.91 Å."}}, "hops": [{"hop": 1, "between": ["A", "B"], "largest_moves": "Au by 1.9 Å", "r2SCAN_energies_along_it_eV": [0.0, 0.16, 0.53, 0.91, 0.82, 0.78], "is_the_highest": true}], "a_sequence_of_hops_that_repeats": [1, 1], "at_the_highest_saddle": "Nearest to the guest are 2 F at 2.06 Å."}, "r2SCAN_as_relaxed_by_sites_in_the_supercell_eV": {"81": 1.18, "324": 0.91, "81, for the larger cell's form and saddle": 1.18}, "structures": {"about": "The cells are the host's r²SCAN ones. The atoms are those within 4.5 Å of the guest, in Å from it, as r²SCAN relaxed them. The saddle needn't lie beside the lowest form.", "space_group": "Fm-3m (225)", "conventional_cell_ang": [[5.439, 0.0, 0.0], [0.0, 5.439, 0.0], [0.0, 0.0, 5.439]], "supercell_ang": [[0.0, 0.0, 16.316], [16.316, 0.0, 0.0], [0.0, 16.316, 0.0]], "lowest_form": ["Au 0.00 0.00 0.00", "F 1.40 -1.40 1.40", "F -1.40 1.40 1.40", "F 1.40 -1.40 -1.40", "F 1.40 1.40 1.40", "F -1.40 1.40 -1.40", "F 1.40 1.40 -1.40", "F -1.40 -1.40 1.40", "F -1.40 -1.40 -1.40", "Ca 0.00 2.91 0.00", "Ca -2.91 0.00 0.00", "Ca 2.91 0.00 0.00", "Ca 0.00 0.00 2.91", "Ca 0.00 0.00 -2.91", "Ca 0.00 -2.91 0.00"], "highest_saddle": ["Au 0.00 0.00 0.00", "F 0.11 0.85 -1.87", "F 0.85 0.11 1.87", "F -2.01 0.73 1.47", "F 0.73 -2.01 -1.47", "Ca 2.41 -1.11 0.07", "Ca -1.11 2.41 -0.07", "F 0.77 -2.32 1.22", "F -2.32 0.77 -1.21", "Ca -0.81 -0.89 -2.96", "Ca -0.89 -0.81 2.96", "F -2.06 -2.05 -1.38", "F -2.06 -2.06 1.38", "F 3.15 0.47 -1.38", "F 0.47 3.15 1.38", "Ca -0.75 -3.51 -0.01", "Ca -3.51 -0.75 0.01", "F 0.49 3.38 -1.35", "F 3.38 0.49 1.35", "Ca 1.93 1.94 -2.81", "Ca 1.94 1.93 2.81", "F 0.60 0.52 -4.24", "F 0.52 0.60 4.24", "F 3.48 -2.31 -1.40", "F -2.31 3.48 1.40", "F 3.52 -2.33 1.47", "F -2.33 3.52 -1.47"]}, "warnings_in_any_run_including_those_set_aside": {"cutoff_below_recommended": "The cutoff of 420 eV is below the recommended 500 eV.", "neb_electronic_states": "The barrier may be based on energies from two different electronic states.", "neb_end_point": "The last end point is at least 0.783 eV higher than another geometry on the same side of the energy maximum, so the barrier from this end point is underestimated."}, "run_times": ["a first look at one charge, with several r²SCAN relaxations side by side, in our DFT code (82 atoms): 268 s on 16 vCPUs (AMD EPYC).", "a stretch of the search, which is many r²SCAN relaxations and elastic bands, in our DFT code, 2 runs (82 to 325 atoms): 945 to 6,243 s each on 16 vCPUs (AMD EPYC).", "r²SCAN single point, in our DFT code, 2 runs (82 atoms): 20 to 27 s each on 16 vCPUs (AMD EPYC).", "r²SCAN single point, at the higher cutoff and on the finer mesh, in our DFT code, 2 runs (325 atoms): 204 to 220 s each on 16 vCPUs (AMD EPYC).", "relaxations in r²SCAN and then in HSE06, in our DFT code (82 atoms): 74 s on 16 vCPUs (AMD EPYC).", "elastic bands in r²SCAN and then in HSE06, with their ends' relaxations, in our DFT code (82 atoms): 294 s on 16 vCPUs (AMD EPYC).", "HSE06 single point, in our DFT code (82 atoms): 61 s on 16 vCPUs (AMD EPYC).", "r²SCAN single points that test a closed shell against spin-polarised states, in our DFT code, 3 runs (82 to 325 atoms): 56 to 468 s each on 16 vCPUs (AMD EPYC)."]}